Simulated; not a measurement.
{"step": "SiCl3N(C(CH3)(NCH3))(CH3)* → SiCl2N(C(CH3)(NCH3))(CH3)* + Cl*", "face": "NiSi(111)", "about": "Part of a network of reactions for the thermal atomic layer deposition of NiSi on itself. The slab was cut from the crystal at rev-vdW-DF2's lattice (a = 5.156, b = 3.364, c = 5.600 Å), and is 8.2 Å thick, with its lowest 57% of atoms held and Ni and Si outermost. In rev-vdW-DF2 it had the lowest surface energy, by only 1 to 3%, of 39 endings of 9 low-index faces that aren't polar, each in its smallest cell, at chemical potentials midway between those of the film's equilibria with its two neighbouring solids. In rev-vdW-DF2's tests of this slab with Cl, CO and an adatom, a finer k-mesh than the energies' moved an energy of adsorption by up to 0.01 eV (0.8%), a wider cell (where the site was the same) by 0.009 eV (0.7%), and more held layers by 0.03 eV (2.3%), where the percentages are of those energies' mean size.", "method": "Plane-wave PAW DFT in our DFT code. rev-vdW-DF2 made the structures and vibrations, from starts that learned potentials proposed, and r²SCAN+rVV10, optB88-vdW and RPBE are single points on those structures. optB88-vdW is close kin to rev-vdW-DF2, so their agreement shows little, and RPBE has no dispersion, so it binds large fragments too weakly. A star marks what is adsorbed. Each fragment is alone in its cell on a clean face, where a film that grows is crowded and rough. Energies are electronic, with no zero-point energy unless they say so. The slab is Ni56Si64, with its lowest 68 atoms held, in a cell of 1.54 nm² by 27.5 Å, with a dipole correction. Its k-mesh is 2×2 shifted for structures and 3×3 shifted for energies, which are extrapolated from a Gaussian smearing of 0.2 eV. Each energy had a search for lower electronic states. rev-vdW-DF2's also tested for a magnet, and the other methods have spin only where it found one. Wavenumbers are with the slab held still, so by the reduced mass the stretch of a bond to one of its atoms is too low, by up to about half where that atom is much the lighter. Reactants and products are each at their lowest found, and apart, from runs that aren't among those timed here. For a metal complex that any cycle doses, a whole silane, H2, O2, O3 and N2O, that is only among the forms in which it lands from the gas. Free molecules and solids were relaxed in rev-vdW-DF2 too, in cells and meshes of their own, and each method has one cutoff for them and the slab. Atoms count as bonded within 1.22 times the sum of their covalent radii plus 0.1 Å, and hollows of different stacking aren't told apart.", "search": "The learned potential PET-MAD began 18 scans and 40 guesses with the bonds half made, and refined the lowest, which it also tried at 24 other places. Another learned potential climbed from 32 copies of the lowest tops. DFT tried 2 of the lowest paths, and a lower one may exist. Moves between sites and conformers are taken to be faster than the step. One calculator jumped between all these structures, which is the likely cause of any warning on its trajectory's energy.", "known_errors": ["Against 15 barriers of small molecules on Ru, Rh, Ir and NiAl, derived from measurements (three are those of functionals that match molecular beams, one of them RPBE), the mean absolute error was 0.41 eV (46% of the mean size) in rev-vdW-DF2, 0.50 (55%) in r²SCAN+rVV10, 0.35 (39%) in optB88-vdW and 0.16 (18%) in RPBE. On average rev-vdW-DF2 put the 7 from the gas 0.56 eV (77%) too low, the 5 splittings on the surface 0.29 eV (31%) too low and the 3 recombinations 0.28 eV (22%) too high. In rev-vdW-DF2, 29 differences between them of over 0.2 eV (0.87 on average) were 58% off, and 86% had the right sign. So rev-vdW-DF2 missed our pass mark (0.2 eV and 25%, with differences under 50% off and 85% right in sign). RPBE met it. Trends between faces are barely tested. No measured case had a halogen, a precursor or a large ligand, or was on Mo or a silicide.", "A random 162 steps were searched again on PET-MAD alone, about three times as hard and from another seed. In rev-vdW-DF2 its top was over 0.1 eV lower (about 14% of a typical barrier) in 24, and that much higher in 11. Only 10 of the lower ones were converged saddles that lead to the products, and those were at most 0.5 eV lower.", "As a test of the program alone, VASP made r²SCAN+rVV10 single points on the same structures for 1099 steps of smaller fragments without spin. Its barriers differed from our DFT code's by a mean 0.004 eV (0.6% of their mean size), and by at most 0.03."], "outcome": "The top is a saddle that was converged on DFT's forces, with a negative curvature along its mode. DFT relaxations from its two sides gave the structures before and after it. Those could stop at 0.05 eV/Å, so either may be a shelf and no true minimum.", "top_above_the_reactants_eV": {"r²SCAN+rVV10": 0.9, "optB88-vdW": 0.8, "RPBE": 0.69}, "top_above_the_free_molecule_eV": {"r²SCAN+rVV10": -0.59, "optB88-vdW": -0.55, "RPBE": 1.43, "signs": "differ, but only by RPBE's"}, "reaction_energy_eV": {"rev-vdW-DF2": -1.84, "r²SCAN+rVV10": -1.95, "optB88-vdW": -1.76, "RPBE": -1.61, "range": "0.34 eV, 19% of their mean size (0.19 eV without RPBE)", "signs": "agree"}, "rates": {"about": "By transition-state theory, at kT/h over the highest in free energy of the top and the two sides, with no tunnelling, diffusion or count of equivalent paths. Where two fragments meet, a constant is per site, and is to be multiplied by both coverages. The adsorbate's atoms vibrate harmonically on a rigid slab, with imaginary modes and those under 50 cm⁻¹ raised to that, which understates the entropy of what is loosely bound.", "°C": [200, 300, 400], "forward": {"rev-vdW-DF2_zero_point_change_to_the_top_eV": -0.02, "rev-vdW-DF2_prefactor_over_the_top_at_300_°C_per_s": "1.7e+13", "log10_rate_constant_per_s": {"rev-vdW-DF2": [5.0, 6.5, 7.6], "r²SCAN+rVV10": [3.8, 5.5, 6.7], "optB88-vdW": [4.8, 6.4, 7.4], "RPBE": [6.0, 7.3, 8.2], "range": [2.2, 1.8, 1.5], "range_without_RPBE": [1.2, 1.0, 0.9]}}, "backward": {"rev-vdW-DF2_zero_point_change_to_the_top_eV": -0.01, "rev-vdW-DF2_prefactor_over_the_top_at_300_°C_per_s": "4.8e+13", "log10_rate_constant_per_s": {"rev-vdW-DF2": [-14.2, -9.3, -5.8], "r²SCAN+rVV10": [-16.6, -11.2, -7.5], "optB88-vdW": [-13.5, -8.7, -5.4], "RPBE": [-10.8, -6.5, -3.4], "range": [5.8, 4.7, 4.1], "range_without_RPBE": [3.1, 2.5, 2.1]}}, "from_the_gas": {"about": "Of an ideal gas that is trapped at every collision, and then either leaves or takes this step, on 15 sites a nm².", "collisions_per_site_and_s_at_10_Pa": [5400.0, 5000.0, 4600.0], "log10_chance_per_collision": {"rev-vdW-DF2": [-2.8, -3.5, -4.0], "r²SCAN+rVV10": [-1.3, -2.3, -2.9], "optB88-vdW": [-1.7, -2.6, -3.2], "RPBE": [-22.8, -20.0, -18.0], "range": [21.5, 17.7, 15.1], "range_without_RPBE": [1.5, 1.2, 1.1]}}}, "in_rev-vdW-DF2": {"apart": {"SiCl3N(C(CH3)(NCH3))(CH3)*": "N to 2 Si; C to 1 Si", "SiCl2N(C(CH3)(NCH3))(CH3)*": "N to 1 Si (×2); C to 1 Si; Si to 1 Ni and 1 Si", "Cl*": "Cl to 1 Si"}, "along_the_path": {"before": {"eV_against_the_top_on_the_structures_mesh": -0.7, "parting_Si16–Cl17_Å": 2.03, "bonded": "N to 1 Si"}, "top": {"eV_against_the_top_on_the_structures_mesh": 0.0, "parting_Si16–Cl17_Å": 2.15, "bonded": "N to 1 Si; Si to 1 Si"}, "after": {"eV_against_the_top_on_the_structures_mesh": -1.35, "parting_Si16–Cl17_Å": 3.79, "bonded": "N to 1 Si; Si to 1 Si; Cl to 1 Si"}}, "at_the_top": {"bonds_to_the_slab_Å": {"N5–Si(s)": [1.85], "Si16–Si(s)": [2.91]}, "own_bonds_Å": {"C1–N5": 1.47, "N5–C6": 1.36, "C6–C7": 1.5, "C6–N11": 1.35, "N11–C12": 1.48, "N11–Si16": 1.84, "Si16–Cl17": 2.15, "Si16–Cl18": 2.14, "Si16–Cl19": 2.1}, "bader_charge_e": -0.52, "bader_charges_e": {"C1": 0.31, "N5": -1.37, "C6": 0.97, "C7": 0.01, "N11": -1.42, "C12": 0.28, "Si16": 2.5, "Cl17": -0.7, "Cl18": -0.73, "Cl19": -0.72}, "work_function_eV": {"clean": 4.92, "with_it": 4.53}, "largest_move_of_a_slab_atom_Å": 0.24, "wavenumbers_cm-1": "99i 31 40 63 78 87 107 120 123 127 163 169 188 199 224 232 254 260 288 325 362 386 404 440 465 517 584 656 832 927 989 1038 1050 1078 1085 1130 1154 1330 1349 1354 1397 1405 1415 1422 1429 1438 1440 1469 2905 2914 2930 2980 2986 3010 3021 3051 3055", "structure_Å": "C1 0.00 0.00 2.39; H2 0.17 -0.01 3.47; H3 -0.99 0.43 2.17; H4 0.75 0.65 1.93; N5 0.17 -1.35 1.84; C6 -0.42 -2.38 2.51; C7 -1.65 -2.15 3.32; H8 -2.25 -1.33 2.92; H9 -1.36 -1.91 4.36; H10 -2.27 -3.05 3.37; N11 0.16 -3.60 2.51; C12 1.64 -3.69 2.48; H13 2.07 -2.69 2.39; H14 1.96 -4.16 3.42; H15 1.99 -4.31 1.64; Si16 -0.61 -5.24 2.77; Cl17 0.83 -6.82 2.53; Cl18 -0.36 -5.19 4.89; Cl19 -2.68 -5.55 2.84; Si(s) 0.55 -1.53 0.03; Si(s) -1.14 -5.74 -0.05"}}, "notes": ["SiCl3N(C(CH3)(NCH3))(CH3)* is taken as it lands from the gas, with no full bond from its Si to the slab. A form with one may be much lower, and may be the one in which it lands on another face.", "Whatever has over nine atoms other than H is in a wider cell than the rest. Each energy is taken against its own cell's clean slab.", "In RPBE the reactant lies above the free molecule at this structure, so that method's rates here mean little."], "run_times": ["a search for a fragment's poses with the learned potential PET-MAD (139 atoms): 2,312 s on 16 vCPUs (Intel Xeon).", "a search for a step's saddles with the learned potential PET-MAD (139 atoms): 3,224 s on 16 vCPUs (AMD EPYC).", "rev-vdW-DF2 search for a saddle and its ends in our DFT code, with the learned potential PET-MAD choosing the steps (139 atoms): 1,793 s on 16 vCPUs (AMD EPYC).", "rev-vdW-DF2 relaxation of a slab in our DFT code (120 atoms): 55 s on 16 vCPUs (AMD EPYC).", "rev-vdW-DF2 single point on a slab in our DFT code, with a search for lower electronic states, 3 runs (120 to 139 atoms): 36 to 901 s each on 16 vCPUs (AMD EPYC).", "r²SCAN+rVV10 single point on a slab in our DFT code, with a search for lower electronic states, 2 runs (120 to 139 atoms): 214 to 387 s each on 16 vCPUs (AMD EPYC).", "optB88-vdW single point on a slab in our DFT code, with a search for lower electronic states, 2 runs (120 to 139 atoms): 69 to 220 s each on 16 vCPUs (AMD EPYC, Intel Xeon).", "RPBE single point on a slab in our DFT code, with a search for lower electronic states, 2 runs (120 to 139 atoms): 54 to 132 s each on 16 vCPUs (AMD EPYC, Intel Xeon).", "searches for saddles and their ends with a learned potential, and not DFT (139 atoms): 10 s on one shared H100.", "rev-vdW-DF2 force constants of an adsorbate by finite differences in our DFT code, 4 runs (139 atoms): 982 to 2,137 s each on 16 vCPUs (AMD EPYC, Intel Xeon)."]}